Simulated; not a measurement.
{"formula": "ZrCr3", "space_group": "R-3m", "property": "electric field gradients and quadrupole couplings", "method": {"name": "r²SCAN", "program": "dft", "known_error": "In our tests on 74 crystals, none a known magnet or with a U, 83 quadrupole couplings lay typically 10% from the measured ones, but small ones can be far off, and in four salts with nearly degenerate d orbitals Fe's Mössbauer splittings were mostly 1.6 to 3 times too large."}, "notes": ["The gradients are for atoms at rest. Vzz is the tensor's principal value of largest size. A coupling is the size of eQVzz/h, for the isotope's tabulated quadrupole moment Q (Stone, IAEA, INDC(NDS)-0833, 2021). A site's number counts its element's sites in the structure's order.", "The gradients are those of the magnetic state, whose order, uneven filling of the orbitals or slight distortion can give a site a gradient or an asymmetry that the structure's symmetry forbids. Where it makes a site's atoms differ, the largest is given. An NQR line leaves out the hyperfine field of that order, which would split it.", "The remaining notes are on the crystal's structure and ground state.", "r²SCAN puts the magnetic metals Cr, Fe and Co too low in energy beside many of their compounds, so one that has been made can seem unstable, most of all where that element is among its competing phases.", "r²SCAN can give a metal moments that are too large, or that the real one lacks, and can choose the wrong order.", "r²SCAN's large moments on Cr made several metals' volumes over 5% too large in our tests."], "caution": "Some of these results are doubtful; see the notes after them.", "values": {"sites": {"Zr1": {"Vzz_1e21_V_per_m2": 1.54, "asymmetry": 0.0, "isotope": "91Zr", "quadrupole_coupling_size_MHz": 6.55, "highest_NQR_line_MHz": 1.97}, "Zr2": {"Vzz_1e21_V_per_m2": 2.26, "asymmetry": 0.0, "isotope": "91Zr", "quadrupole_coupling_size_MHz": 9.63, "highest_NQR_line_MHz": 2.89}, "Cr1": {"Vzz_1e21_V_per_m2": 1.25, "asymmetry": 0.0, "Vzz_axis": "along c", "isotope": "53Cr", "quadrupole_coupling_size_MHz": 4.54, "highest_NQR_line_MHz": 2.27}, "Cr2": {"Vzz_1e21_V_per_m2": 2.89, "asymmetry": 0.0, "Vzz_axis": "along c", "isotope": "53Cr", "quadrupole_coupling_size_MHz": 10.5, "highest_NQR_line_MHz": 5.25}, "Cr3": {"Vzz_1e21_V_per_m2": 2.54, "asymmetry": 0.47, "Vzz_axis": "along c", "isotope": "53Cr", "quadrupole_coupling_size_MHz": 9.22, "highest_NQR_line_MHz": 4.78}}}, "structure": {"cell": {"a": 5.442, "c": 22.876}, "sites": [["Zr", "3a", 0, 0, 0], ["Zr", "6c", 0, 0, 0.1424], ["Cr", "3b", 0, 0, 0.5], ["Cr", "6c", 0, 0, 0.3337], ["Cr", "18h", 0.1678, 0.8322, 0.4152]], "relaxed_in": "r²SCAN", "starting_structure": "a guess, made by putting other elements into a known structure and scaling its cell"}, "ground_state": {"method": "r²SCAN", "program": "dft", "energy_above_hull_meV_per_atom": 230, "magnetic_order": "ferrimagnetic"}, "notes_on_the_results": {"notes": ["By Löwdin's projections, Cr1's d orbitals hold 5.08 electrons, and dxy + dx²−y² − (dxz + dyz)/2 − dz² is −0.13, with z along the axis of Vzz; Cr2's d orbitals hold 5.17 electrons, and dxy + dx²−y² − (dxz + dyz)/2 − dz² is −0.10, with z along the axis of Vzz; Cr3's d orbitals hold 5.08 electrons, and dxy + dx²−y² − (dxz + dyz)/2 − dz² is −0.08, with z along the axis of Vzz. These counts move charge from anions to cations, so they compare only between sites with like neighbours, and to about 0.03 electron. A positive imbalance makes Vzz more positive, but uneven p orbitals, which aren't counted, often outweigh it.", "At Zr1 and Zr2, a coarser mesh of k-points may change the gradient by up to a quarter, or by 0.04 × 10²¹ V/m² where it is small.", "The remaining notes are on the crystal's structure and ground state.", "The crystal's relaxation moved far from the starting structure."]}, "run_times": {"this_property": ["r²SCAN single point with electric field gradients, 2 runs (12 atoms, spin-polarised): 29 s (500 k-points) and 49 s (1,323 k-points) on 16 vCPUs (AMD EPYC).", "r²SCAN single point (12 atoms, 500 k-points, spin-polarised): 35 s on 16 vCPUs (AMD EPYC).", "Together these used 30 vCPU-minutes."]}}